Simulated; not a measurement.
{"formula": "Ca4RhGa", "space_group": "C2/c", "property": "electric field gradients and quadrupole couplings", "method": {"name": "r²SCAN", "program": "dft", "known_error": "In our tests on 74 crystals, 83 quadrupole couplings of various elements lay typically 10% from the measured ones, and within 25% four times in five, though small ones can be far off."}, "notes": ["The gradients are for atoms at rest. Vzz is the tensor's principal value of largest size. A coupling is the size of eQVzz/h, for the isotope's tabulated quadrupole moment Q (Stone, IAEA, INDC(NDS)-0833, 2021). A site's number counts its element's sites in the structure's order."], "caution": "Some of these results are doubtful; see the notes after them.", "structure": {"cell": {"a": 9.159, "b": 13.578, "c": 6.241, "beta": 117.63}, "sites": [["Ca", "8f", 0.1186, 0.1713, 0.0782], ["Ca", "8f", 0.2096, 0.4359, 0.3014], ["Rh", "4e", 0, 0.0027, 0.25], ["Ga", "4e", 0, 0.6351, 0.25]], "relaxed_in": "r²SCAN", "starting_structure": "a calculated one from the Alexandria database"}, "values": {"sites": {"Ca1": {"Vzz_1e21_V_per_m2": 2.26, "asymmetry": 0.82, "isotope": "43Ca", "quadrupole_coupling_size_MHz": 2.23, "highest_NQR_line_MHz": 0.444}, "Ca2": {"Vzz_1e21_V_per_m2": -2.4, "asymmetry": 0.87, "isotope": "43Ca", "quadrupole_coupling_size_MHz": 2.36, "highest_NQR_line_MHz": 0.465}, "Rh": {"Vzz_1e21_V_per_m2": -12.6, "asymmetry": 0.02}, "Ga": {"Vzz_1e21_V_per_m2": 6.48, "asymmetry": 0.72, "Vzz_axis": "at 58° to its shortest bond (to Ca)", "isotope": "69Ga", "quadrupole_coupling_size_MHz": 26.8, "highest_NQR_line_MHz": 14.5}}}, "ground_state": {"method": "r²SCAN", "program": "dft", "energy_above_hull_meV_per_atom": 29, "magnetic_order": "none"}, "notes_on_the_results": {"notes": ["By Löwdin's projections, Ga's p orbital along the axis of Vzz holds 0.92 electrons, and the two across it 1.01 each on average. These counts move charge from anions to cations, so they compare only between sites with like neighbours, and to about 0.03 electron. In our tests an imbalance of under 0.2 electron followed the gradient poorly.", "At Ca1, Ca2 and Rh, a coarser mesh of k-points may change the gradient by up to a quarter, or by 0.04 × 10²¹ V/m² where it is small.", "Where the asymmetry is near 1, Vzz's sign and axis say little."]}, "run_times": {"this_property": ["r²SCAN single point with electric field gradients, 2 runs (12 atoms): 16 s (288 k-points) and 31 s (576 k-points) on 16 vCPUs (AMD EPYC).", "r²SCAN single point (12 atoms, 288 k-points): 22 s on 16 vCPUs (AMD EPYC).", "Together these used 18 vCPU-minutes."]}}